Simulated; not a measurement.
{"formula": "PdAg2Bi", "space_group": "F-43m", "property": "relaxed structure and formation energy", "method": {"name": "r²SCAN", "program": "dft", "known_error": "On compounds other than oxides and halides in our tests, it missed measured formation enthalpies by 0.06 eV per atom and volumes by 1.6% on average. Its competing phases and elements may have used any of our builds. Put on one zero, their energies agreed within 0.13 meV per atom in nine of ten, but about one magnetic run in fifty ended in another state."}, "notes": ["A learned potential took the relaxation's first steps, and DFT finished it. No distortion of lower symmetry was looked for, except any that an order of spins or orbitals brings, so the crystal may be unstable against one.", "The values with spin–orbit coupling rest on a further run, with no atom moved. All the others leave it out. In our tests on four compounds of Pb, formation energies lay 0.12 eV per atom below measured enthalpies on average without the coupling, and 0.03 below with it.", "The hull is built from a list of measured and predicted phases of these elements, in the same method. Most of those were relaxed by a learned potential and then loosely by DFT, which in a few left the potential's cell as it was.", "In our tests the cohesive energies of 22 transition metals missed by 0.4 eV per atom on average, and a compound carries its elements' errors in proportion.", "Without spin–orbit coupling, which lowers free atoms of Tl, Pb, Bi and Po, the cohesive energy is too high.", "The states at the Fermi level are averaged over about 0.1 eV.", "A label such as Ag1 counts that element's sites, in the structure's order.", "The formation energy is relative to fcc Pd (ferromagnetic in r²SCAN, unlike the real metal; the moments lower that metal by about 10 meV per Pd atom), fcc Ag and rhombohedral Bi.", "Our list of phases has no other structure of this formula, so none was compared."], "values": {"formation_energy_eV_per_atom": -0.031, "energy_above_hull_meV_per_atom": 118, "cohesive_energy_eV_per_atom": 3.06, "band_gap_eV": 0.0, "states_at_fermi_level_per_eV_per_atom": 0.26, "unenhanced_sommerfeld_coefficient_mJ_per_K2_per_mol_of_atoms": 0.61, "density_g_per_cm3": 11.43, "volume_Å3_per_atom": 19.29, "magnetic_order": "none", "formation_energy_with_spin_orbit_eV_per_atom": 0.013, "band_gap_with_spin_orbit_eV": 0.0, "states_at_fermi_level_with_spin_orbit_per_eV_per_atom": 0.31, "dimensions_of_bonding": 3, "is_polar": false, "nearest_neighbours_Å": {"Ag–Ag": 2.93, "Pd–Ag": 2.93, "Pd–Bi": 2.93}, "neighbours": {"Pd": "10 Ag (4 at 2.93 and 6 at 3.38 Å) and 4 Bi at 2.93 Å", "Ag1": "4 Ag at 2.93 Å, 4 Bi at 2.93 Å and 6 Pd at 3.38 Å", "Ag2": "4 Ag at 2.93 Å, 4 Pd at 2.93 Å and 6 Bi at 3.38 Å", "Bi": "4 Pd at 2.93 Å and 10 Ag (4 at 2.93 and 6 at 3.38 Å)"}, "lowest_mixture_of_other_formulas": [{"formula": "PdBi", "space_group": "P6_3/mmc", "share_of_atoms": 0.5, "formation_energy_eV_per_atom": -0.298, "structure_is_from": "the Materials Project"}, {"formula": "Ag", "share_of_atoms": 0.5}], "energy_above_that_mixture_meV_per_atom": 118}, "structure": {"cell": {"a": 6.758}, "sites": [["Pd", "4a", 0, 0, 0], ["Ag", "4b", 0.5, 0.5, 0.5], ["Ag", "4c", 0.25, 0.25, 0.25], ["Bi", "4d", 0.75, 0.75, 0.75]], "relaxed_in": "r²SCAN", "before_relaxation": {"source": "a calculated one from the Open Quantum Materials Database", "space_group": "F-43m", "cell": {"a": 6.777}, "sites": [["Pd", "4a", 0, 0, 0], ["Ag", "4b", 0.5, 0.5, 0.5], ["Ag", "4c", 0.25, 0.25, 0.25], ["Bi", "4d", 0.75, 0.75, 0.75]]}}, "notes_on_the_results": {"notes": ["No lower state came from starting with parallel spins."]}, "run_times": {"relaxation_and_ground_state": ["The learned potential PET-MAD, first guess at the structure, which DFT may not use (4 atoms): 13 s on 4 vCPUs (AMD EPYC).", "r²SCAN single point, 4 runs (4 atoms): from 5 s (5×5×5 k-mesh, spin-polarised) to 7 s (432 k-points, spin-polarised, light settings) on 4 vCPUs, summing to 22 s.", "r²SCAN relaxation, 2 runs (4 atoms, 4 steps): 10 s (8×8×8 k-mesh) and 17 s (14×14×14 k-mesh) on 4 vCPUs (Intel Xeon).", "r²SCAN single point with band energies (4 atoms, 8×8×8 k-mesh, bands at 108 k-points): 13 s on 4 vCPUs (Intel Xeon).", "r²SCAN single point with density of states (4 atoms, 12×12×12 k-mesh): 14 s on 4 vCPUs (Intel Xeon).", "r²SCAN+SOC single point with density of states (4 atoms, 12×12×12 k-mesh): 8 s on 16 vCPUs (AMD EPYC).", "Together these used 8.1 vCPU-minutes."]}}